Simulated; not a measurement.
{"series": "Films of Pd2In (space group Pnma) with diffuse faces", "what_changes": "the face and the current's direction", "about": "These values are gathered from the members' own records, and the series may have further members that aren't given here. A pair of members is compared in the methods that have both. The methods disagree on it if two put it in opposite orders, each by more than any stated margin, and it's otherwise too close to tell if one is within that margin. Signs are counted likewise. A percentage is null where the mean size is within the margin. Agreement between methods doesn't show that they're right.", "quantities": [{"quantity": "the resistivity at 10 nm and 295 K, in µΩ cm", "methods_and_checks": ["Plane-wave PAW DFT, on perfect crystals, each at its functional's own 0 K lattice. Each film or square line is a flawless single crystal at 295 K, with the bulk's bands, and with walls that are assumed to scatter every electron diffusely. Grain boundaries, liners, surface states and confinement are left out, so the narrowest widths only show that model's limit. It's solved in the relaxation-time approximation, in which each state takes the transport time of the nearest patch of the Fermi surface in the bulk's full Boltzmann solution for scattering by phonons. A mean is over 192 evenly spread orientations, as for long grains in series. This model passed its lab check on elemental metals' films. With diffuse faces the main method differed from 16 measured rises in resistivity of thin single-crystal films, of 6 elemental metals and nearly all from one laboratory, by 39% on average (12 too low), where our limit for passing is 50%, and gave about half of the one magnet's. It differed from 12 less certain values by a factor of 1.5 on average. An earlier study of this model missed a stricter limit on more films. Lines are unchecked. No compound has a firm check. The indices count a conventional cell whose a, b and c are 5.66, 4.23 and 8.29 Å."], "members": [{"member": "(001), with the current along [010]", "r²SCAN": 15.5, "PBEsol": 15.8, "RPBE": 17.6, "r²SCAN with spin–orbit coupling": 16.0}, {"member": "(001), with the current at right angles to [010]", "r²SCAN": 40.6, "PBEsol": 43.8, "RPBE": 48.1, "r²SCAN with spin–orbit coupling": 42.5}, {"member": "(100), with the current along [010]", "r²SCAN": 14.2, "PBEsol": 14.4, "RPBE": 16.0, "r²SCAN with spin–orbit coupling": 14.8}, {"member": "(100), with the current at right angles to [010]", "r²SCAN": 11.3, "PBEsol": 10.8, "RPBE": 12.5, "r²SCAN with spin–orbit coupling": 11.5}, {"member": "(010), with the current along [100]", "r²SCAN": 36.0, "PBEsol": 39.6, "RPBE": 42.6, "r²SCAN with spin–orbit coupling": 37.8}, {"member": "(010), with the current at right angles to [100]", "r²SCAN": 9.71, "PBEsol": 9.53, "RPBE": 10.9, "r²SCAN with spin–orbit coupling": 9.97}, {"member": "(110), with the current along [1-10]", "r²SCAN": 27.3, "PBEsol": 29.2, "RPBE": 32.6, "r²SCAN with spin–orbit coupling": 28.7}, {"member": "(110), with the current at right angles to [1-10]", "r²SCAN": 10.2, "PBEsol": 9.89, "RPBE": 11.4, "r²SCAN with spin–orbit coupling": 10.4}, {"member": "(101), with the current along [010]", "r²SCAN": 14.0, "PBEsol": 14.5, "RPBE": 16.0, "r²SCAN with spin–orbit coupling": 14.6}, {"member": "(101), with the current at right angles to [010]", "r²SCAN": 18.2, "PBEsol": 19.3, "RPBE": 21.4, "r²SCAN with spin–orbit coupling": 19.1}, {"member": "(011), with the current along [100]", "r²SCAN": 38.0, "PBEsol": 41.7, "RPBE": 45.0, "r²SCAN with spin–orbit coupling": 39.9}, {"member": "(011), with the current at right angles to [100]", "r²SCAN": 14.8, "PBEsol": 14.6, "RPBE": 16.5, "r²SCAN with spin–orbit coupling": 15.2}, {"member": "(111), with the current along [1-10]", "r²SCAN": 28.9, "PBEsol": 30.9, "RPBE": 34.4, "r²SCAN with spin–orbit coupling": 30.3}, {"member": "(111), with the current at right angles to [1-10]", "r²SCAN": 14.0, "PBEsol": 14.0, "RPBE": 15.7, "r²SCAN with spin–orbit coupling": 14.4}], "agreement": {"margin": 0.2, "all methods": {"on_each_member's_sign": {"agree": 14, "disagree": 0}, "on_each_pair's_order": {"agree": 86, "disagree": 0, "too_close_to_tell": 5}}, "PBEsol against r²SCAN": {"on_each_member's_sign": {"agree": 14, "disagree": 0}, "on_each_pair's_order": {"agree": 86, "disagree": 0, "too_close_to_tell": 5}, "mean_difference": 1.09, "mean_absolute_difference_as_percent_of_the_mean_size": 6.0, "mean_absolute_difference_in_changes_between_members_as_percent_of_their_mean_size": 14.0}, "RPBE against r²SCAN": {"on_each_member's_sign": {"agree": 14, "disagree": 0}, "on_each_pair's_order": {"agree": 88, "disagree": 0, "too_close_to_tell": 3}, "mean_difference": 3.43, "mean_absolute_difference_as_percent_of_the_mean_size": 16.4, "mean_absolute_difference_in_changes_between_members_as_percent_of_their_mean_size": 21.9}, "r²SCAN with spin–orbit coupling against r²SCAN": {"on_each_member's_sign": {"agree": 14, "disagree": 0}, "on_each_pair's_order": {"agree": 88, "disagree": 0, "too_close_to_tell": 3}, "mean_difference": 0.89, "mean_absolute_difference_as_percent_of_the_mean_size": 4.3, "mean_absolute_difference_in_changes_between_members_as_percent_of_their_mean_size": 6.1}}}]}